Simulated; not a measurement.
{"formula": "Np2O(PO4)2", "space_group": "Cmce", "property": "effective masses", "method": {"name": "r²SCAN without spin–orbit coupling or phonons, as the bare bands' conductivity masses, averaged over each edge's carriers at 300 K", "program": "The DFT code and BoltzTraP2 26.3.1"}, "notes": ["A carrier's mass is the harmonic mean over directions.", "The distance to the next band is the least at one k-point, among the states within 0.1 eV of the edge.", "A density-of-states mass is that of one band with both spins which would hold as many carriers.", "The moments are held in their order, which a real crystal may have lost at 300 K. Another order, even of nearly the same energy, can halve or double a heavy mass.", "Values are capped at 50 mₑ. A heavier mass is only rough, and the interpolation's noise can make it far too light.", "In reality an actinide's 5f bands are much changed by spin–orbit coupling and by correlation, which are left out, so the figures for any edge that is made of them are only a rough guide.", "Coordinates of k are in the reciprocal axes of the conventional cell.", "The remaining notes are on the crystal's structure and ground state.", "A partly filled 5f shell has several states in r²SCAN, and a calculation can end in one that is up to 0.1 eV per atom above the lowest, with another gap and another ranking of the magnetic orders.", "The ground state's moments on neptunium are the spins alone, without the orbital moments that spin–orbit coupling brings. The real moments on neptunium, and their order, may be quite different, or they may vanish.", "r²SCAN puts the filled 5f levels of neptunium too high and the empty ones too low, so the real gap may be much wider than r²SCAN's, as it was by 1.5 to 2 eV in our tests of three dioxides.", "r²SCAN can choose the wrong magnetic order, or give one to a crystal that really has none."], "caution": "Some of these results are doubtful; see the notes after them.", "values": {"electron_mass_mₑ": 13, "electron_masses_by_direction_mₑ": {"along b": 8.5, "along a": 13, "along c": 24}, "electron_density_of_states_mass_mₑ": 6.2, "effective_density_of_conduction_states_at_300_K_per_cm3": 3.8e+20, "conduction_bottom_at": "Γ", "distance_to_the_next_conduction_band_of_its_spin_eV": 0.0, "distance_to_the_conduction_bottom_of_the_other_spin_eV": 0.81, "hole_mass_mₑ": 8.3, "hole_masses_by_direction_mₑ": {"along b": 3.3, "along a": 24, "along c": "over 50"}, "hole_density_of_states_mass_mₑ": 12, "effective_density_of_valence_states_at_300_K_per_cm3": 9.9e+20, "valence_top_at": "zone-boundary point k = (0.5, 0.5, 0.5)", "distance_to_the_next_valence_band_of_its_spin_eV": 0.0, "distance_to_the_valence_top_of_the_other_spin_eV": 1.98}, "structure": {"cell": {"a": 7.053, "b": 9.087, "c": 12.583}, "sites": [["Np", "8f", 0, 0.2068, 0.0694], ["P", "8f", 0, 0.1056, 0.358], ["O", "4a", 0, 0, 0], ["O", "8f", 0, 0.0604, 0.6252], ["O", "8f", 0, 0.1405, 0.2404], ["O", "16g", 0.1696, 0.1791, 0.4167]], "relaxed_in": "r²SCAN", "starting_structure": "a guess, made by putting other elements into another crystal's structure, and relaxing or resizing it with learned potentials"}, "ground_state": {"method": "r²SCAN", "program": "dft", "energy_above_hull_meV_per_atom": 0, "magnetic_order": "ferromagnetic", "kind_of_order_is_decided_in_this_method": false}, "notes_on_the_results": {"notes": ["Holes, whose edge lies at the zone-boundary point k = (0.5, 0.5, 0.5): 3.28 mₑ along b, 24.3 along a and 72 along c, with a harmonic mean of 8.33. Their density-of-states mass, that of one band with both spins which would hold as many carriers as all their valleys do, is 11.6 mₑ. Two bands of one spin meet at the edge, to within 5 meV. The other spin's edge lies about 1.98 eV lower.", "The gap of these bands, 1.21 eV, is well under HSE06's, 3.39, so their edges may be other states than the real ones, or have other shapes.", "The remaining notes are on the crystal's structure and ground state.", "The magnetic order is undecided, since the lowest states are too close to rank with confidence.", "The gap depends on the order: in r²SCAN and on the same k-points, another state, with opposed spins and no net moment, has a gap that is 0.11 eV wider."], "on_the_method": {"known_error": "We have no test on magnets or on bands as narrow as its electrons' and holes', whose masses depend strongly on the functional, and whose real carriers often hop as small polarons."}}, "run_times": {"this_property": ["r²SCAN single point with band energies, 6 runs (26 atoms, 96 k-points, spin-polarised): from 2.0 min (bands at 107 k-points) to 4.1 min (bands at 320 k-points) on 16 vCPUs (Intel Xeon), summing to 17 min.", "BoltzTraP2, band interpolation and Boltzmann transport (26 atoms, 18 bands, 305 irreducible k-points): 6 s on 4 vCPUs (AMD EPYC).", "Together these used 4.6 vCPU-hours."]}}